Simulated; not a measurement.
{"formula": "ZrO2", "space_group": "P4_2/nmc", "property": "a dopant's or impurity's charge states, levels and formation energy", "of": {"defect": "As on Zr's site"}, "series": ["Guests on Zr's site in ZrO2 (P4_2/nmc)", "As on Zr's site in different crystals"], "results": {"r²SCAN": {"method": {"name": "r²SCAN supercell at one k-point, searched from several starting structures in PBEsol, corrected for its size, and set against HSE06's band edges, with the energies of the states that are stable or nearly so from a larger supercell of 144 atoms", "program": "VASP 6.6.1 for the supercells and the alignment of the band edges, and our DFT code for the host's permittivities, gap in HSE06 and competing phases, with our own scripts for the search, the relaxations and the size correction", "known_error": "As it's run here, 16 levels of single donors were 0.12 eV from measured ones on average, or 39% of their mean depth. It gave no value for 4 more, which may be the harder ones. The tests of the method as it's run here weren't blind: the calculation, and our rules for which values count, were refined after results on those cases had been seen, though nothing was fitted to them. With earlier builds and no larger supercell, a blind test missed our pass mark on 20 donors, whose depths were 0.15 eV from measured ones on average (75% of the mean depth). Formation energies were checked only for 8 interstitial 3d metals in Si, and were 0.43 eV (16%) from measured ones on average, and mostly too low.", "formation_energies": "They are VASP's, all lowered by 0.09 eV, which is our DFT code's difference from it on single points at a charge of +1, each with its own elements. That is because VASP's PAW files here are lighter."}, "values": {"host_band_gap_in_HSE06_eV": 5.71, "stable_charges": [1, -1], "transition_levels": [{"charges": "+1/-1", "above_valence_band_eV": 3.39, "below_conduction_band_eV": 2.32}], "formation_energy_with_fermi_level_at_valence_band_top_eV": {"+1": -2.19, "0": 2.02, "-1": 4.59}, "formation_energy_with_fermi_level_in_mid_gap_eV": 0.67, "growth_for_these_energies": {"favours_the_defect": "most", "chemical_potentials_from_elements_at_0_K_eV": {"As": -0.67, "Zr": -7.84}, "in_equilibrium_with": ["solid As₂O₃ from the Materials Project", "solid Zr₂O(AsO₄)₂ (structure by analogy)"]}}, "bader_charges": {"method": "Bader's partition of r²SCAN's density in our DFT code, on VASP's structures and spins, in units of e. They are usually much smaller than formal charges.", "by_the_cell's_charge": {"+1": {"guest": 2.83, "atom_that_it_replaces": 2.7, "nearest_neighbours": [{"element": "O", "count": 4, "mean_charge": -1.28, "in_the_perfect_crystal": -1.35}]}, "−1": {"guest": 1.84, "atom_that_it_replaces": 2.7, "nearest_neighbours": [{"element": "O", "count": 4, "mean_charge": -1.32, "in_the_perfect_crystal": -1.35}]}}}, "second_code": {"method": "Our DFT code repeated the stable states in r²SCAN as single points on VASP's structures and spins, with its own PAW files and its own energies of the elements. It then searched each for a lower electronic state, with the spin free and the atoms held. The structures, the band edges, any change in a larger supercell and any hydrogen-like estimate are taken from the first calculation, so those aren't checked.", "levels_above_valence_band": {"(+1/−1)": {"VASP_eV": 3.39, "dft_eV": 3.42, "difference_as_percent_of_the_gap": 0.6}}, "formation_energy_from_the_elements_in_mid_gap": {"VASP_eV": 7.93, "dft_eV": 7.84, "difference_as_percent": -1.1}, "search_by_charge": {"+1": "It found no state more than 0.05 eV lower.", "−1": "It found no state more than 0.05 eV lower."}}}, "HSE06": {"method": {"name": "HSE06 supercell at one k-point, with the atoms relaxed from where r²SCAN left them after a search in PBEsol, and also from where the other hybrid did, and corrected for its size, with r²SCAN's changes of energy in a larger supercell of 144 atoms", "program": "Our DFT code, after the semilocal runs in VASP 6.6.1, with our own scripts for the search, the relaxations and the size correction", "known_error": "As it's run here, 19 levels of single donors were 0.10 eV from measured ones on average, or 32% of their mean depth. It gave no value for 1 more, which may be the harder ones. The tests of the method as it's run here weren't blind: the calculation, and our rules for which values count, were refined after results on those cases had been seen, though nothing was fitted to them. With an earlier build of VASP, no larger supercell and the atoms held, a blind test missed our pass mark on 20 donors, whose depths were 0.13 eV from measured ones on average (59% of the mean depth)."}, "values": {"host_band_gap_eV": 5.71, "stable_charges": [1, -1], "transition_levels": [{"charges": "+1/-1", "above_valence_band_eV": 3.4, "below_conduction_band_eV": 2.31}]}}, "DD-RSH-CAM": {"method": {"name": "DD-RSH-CAM supercell at one k-point, with the atoms relaxed from where r²SCAN left them after a search in PBEsol, and also from where the other hybrid did, and corrected for its size, with r²SCAN's changes of energy in a larger supercell of 144 atoms", "program": "Our DFT code, after the semilocal runs in VASP 6.6.1, with our own scripts for the search, the relaxations and the size correction", "known_error": "As it's run here, 20 levels of single donors were 0.15 eV from measured ones on average, or 50% of their mean depth, and mostly too deep. The tests of the method as it's run here weren't blind: the calculation, and our rules for which values count, were refined after results on those cases had been seen, though nothing was fitted to them. With an earlier build of VASP, no larger supercell and the atoms held, a blind test missed our pass mark on 17 donors, whose depths were 0.19 eV from measured ones on average (79% of the mean depth)."}, "values": {"host_band_gap_eV": 6.64, "stable_charges": [1, -1], "transition_levels": [{"charges": "+1/-1", "above_valence_band_eV": 4.03, "below_conduction_band_eV": 2.61}]}}}, "agreement": "The functionals r²SCAN, HSE06 and DD-RSH-CAM agree that this defect can turn positive (a donor level) or negative (an acceptor level), and that it is stable at a charge of +1 and −1. A level counts here however deep it is, and needn't dope the crystal. The one level that can be compared is (+1/−1): r²SCAN, HSE06 and DD-RSH-CAM put it 59%, 60% and 61% of the way up their gaps, and differ by 2% of the gap. These results aren't independent: the hybrids start from r²SCAN's structures and spins, or from each other's, and try no other charge, and r²SCAN takes HSE06's band edges.", "formation_energy_from_the_elements_in_mid_gap": {"about": "The guest comes from its element at 0 K, and any atom that it replaces returns to its own, so no compound limits their chemical potentials. The Fermi level is in the middle of HSE06's gap, and each method has its own lowest charge there. The elements have r²SCAN's structures and magnetic orders in each method, but for weak moments and moves worth under 0.05 eV, and any change that r²SCAN found in a larger supercell is added in each. Unless it's noted otherwise, the r²SCAN and rev-vdW-DF2 values are VASP's, shifted by our DFT code's difference from it on single points in r²SCAN. The HSE06 value comes from the same code and supercells as its levels, with no dispersion forces. The rev-vdW-DF2 value comes from single points in VASP on r²SCAN's structures and spins, at each charge within 0.5 eV of the lowest in r²SCAN. HSE06's and rev-vdW-DF2's formation energies haven't been checked against measurements. HSE06's value rests on elemental Zr, and a hybrid is poorly suited to a metal with partly filled d bands.", "r²SCAN": {"program": "VASP, shifted towards our DFT code", "charge": 1, "energy_eV": 7.84}, "HSE06": {"program": "our DFT code", "charge": 1, "energy_eV": 7.6, "by_charge_with_fermi_level_at_valence_band_top_eV": {"+1": 4.75, "−1": 11.54}}, "rev-vdW-DF2": {"program": "VASP, shifted towards our DFT code", "charge": 1, "energy_eV": 7.71}, "agreement": {"on_the_sign": "they agree", "spread_eV": 0.24, "spread_as_percent_of_the_mean_size": 3}}, "explaining_quantities": {"about": "These are for the first supercell, and the charges that came out stable, except those whose energy is only an estimate. Each functional relaxes from the last one's structure, and stops once it's predicted to gain under 8 meV more (16 in r²SCAN, after its first step), so distances may be a few hundredths of an Å off its own minimum, or still the last one's. One k-point can split bonds that should be equal, by as much as 6% for a soft centre in a narrow gap, and so a splitting of that size doesn't show a real distortion. A guest's move off its site may be false too. Orbitals are Kohn–Sham ones at the supercell's one k-point, which misses the band edges, and count from that functional's own valence-band top with no correction for the cell's charge, so they aren't transition levels. The nearest atoms needn't all be bonded.", "host_band_edges_on_r²SCAN's_structure_with_the_mean_potentials_aligned": {"r²SCAN": {"valence_band_top_eV": 0.0, "conduction_band_bottom_eV": 4.59}, "HSE06": {"valence_band_top_eV": -0.72, "conduction_band_bottom_eV": 4.99}}, "host_static_permittivity_in_r²SCAN_principal_values": [18.0, 76.2, 76.2], "r²SCAN": {"moments_and_shares": "within VASP's atomic spheres", "nearest_atoms_of_the_replaced_atom_Å": {"O": [2.08, 2.08, 2.08, 2.08, 2.39, 2.39, 2.39, 2.39]}, "by_charge": {"+1": {"nearest_atoms_Å": {"O": [1.73, 1.73, 1.73, 1.73, 2.71, 2.71, 2.71, 2.72]}, "guest_off_its_site_Å": 0.0, "largest_move_of_a_host_atom_Å": 0.35, "the_cell's_moment_μB": 0, "highest_filled_orbital": {"eV": -0.09, "percent_on_the_guest": 0}, "lowest_empty_orbital": {"eV": 4.75, "percent_on_the_guest": 11}}, "-1": {"nearest_atoms_Å": {"O": [1.91, 1.94, 2.05, 2.07, 2.59, 2.66, 2.72, 2.73]}, "guest_off_its_site_Å": 0.38, "largest_move_of_a_host_atom_Å": 0.23, "the_cell's_moment_μB": 0, "highest_filled_orbital": {"eV": 1.23, "percent_on_the_guest": 24}, "lowest_empty_orbital": {"eV": 4.77, "percent_on_the_guest": 0}}}}, "HSE06": {"moments_and_shares": "Hirshfeld's and Voronoi's, in our DFT code", "nearest_atoms_of_the_replaced_atom_Å": {"O": [2.07, 2.07, 2.07, 2.07, 2.4, 2.4, 2.4, 2.4]}, "by_charge": {"+1": {"nearest_atoms_Å": {"O": [1.71, 1.71, 1.71, 1.71, 2.74, 2.74, 2.74, 2.74]}, "guest_off_its_site_Å": 0.0, "largest_move_of_a_host_atom_Å": 0.36, "the_cell's_moment_μB": 0, "highest_filled_orbital": {"eV": -0.09, "percent_on_the_guest": 0}, "lowest_empty_orbital": {"eV": 5.94, "percent_on_the_guest": 0}}, "-1": {"nearest_atoms_Å": {"O": [1.81, 1.81, 1.88, 2.49, 2.68, 2.76, 2.84, 2.85]}, "guest_off_its_site_Å": 0.51, "largest_move_of_a_host_atom_Å": 0.41, "the_cell's_moment_μB": 0, "highest_filled_orbital": {"eV": 1.1, "percent_on_the_guest": 29}, "lowest_empty_orbital": {"eV": 5.93, "percent_on_the_guest": 1}}}}, "DD-RSH-CAM": {"moments_and_shares": "Hirshfeld's and Voronoi's, in our DFT code", "nearest_atoms_of_the_replaced_atom_Å": {"O": [2.06, 2.06, 2.06, 2.06, 2.41, 2.41, 2.41, 2.41]}, "by_charge": {"+1": {"nearest_atoms_Å": {"O": [1.7, 1.7, 1.7, 1.7, 2.75, 2.75, 2.75, 2.75]}, "guest_off_its_site_Å": 0.0, "largest_move_of_a_host_atom_Å": 0.37, "the_cell's_moment_μB": 0, "highest_filled_orbital": {"eV": -0.1, "percent_on_the_guest": 0}, "lowest_empty_orbital": {"eV": 6.87, "percent_on_the_guest": 0}}, "-1": {"nearest_atoms_Å": {"O": [1.78, 1.8, 1.86, 2.52, 2.73, 2.77, 2.9, 2.9]}, "guest_off_its_site_Å": 0.55, "largest_move_of_a_host_atom_Å": 0.43, "the_cell's_moment_μB": 0, "highest_filled_orbital": {"eV": 1.28, "percent_on_the_guest": 33}, "lowest_empty_orbital": {"eV": 6.86, "percent_on_the_guest": 1}}}}}, "structure": {"host": {"relaxed_in": "r²SCAN", "relaxed_by": "our DFT code", "origin_choice": 2, "cell": {"a": 3.601, "c": 5.227}, "sites": [["Zr", "2a", 0.75, 0.25, 0.75], ["O", "4d", 0.25, 0.25, 0.0532]], "starting_structure": "a calculated one from the Materials Project"}, "defect_in_r²SCAN": {"supercell_vectors_Å": [[3.601, 7.202, -5.227], [3.601, 7.202, 5.227], [7.202, -3.601, -5.227]], "the_16_nearest_atoms_from_the_guest_by_charge_Å": {"+1": [["O", 0.01, 1.48, 0.9], ["O", -0.01, -1.48, 0.9], ["O", -1.47, 0.01, -0.91], ["O", 1.47, -0.01, -0.91], ["O", -2.11, 0.01, 1.69], ["O", 2.11, -0.01, 1.69], ["O", 0.01, 2.12, -1.7], ["O", -0.01, -2.12, -1.7], ["Zr", -3.59, -0.01, 0.08], ["Zr", 0.02, -3.59, -0.08], ["Zr", 3.6, 0.02, 0.08], ["Zr", -0.01, 3.6, -0.08], ["Zr", -1.82, -1.78, 2.64], ["Zr", 1.82, 1.78, 2.64], ["Zr", -1.77, 1.82, -2.64], ["Zr", 1.78, -1.82, -2.64]], "-1": [["O", 0.0, -1.48, 1.21], ["O", -0.01, -1.4, -1.35], ["O", 1.85, 0.22, -0.85], ["O", -1.86, 0.23, -0.86], ["O", -0.01, 2.21, -1.35], ["O", 0.01, 2.23, 1.45], ["O", 1.97, 0.3, 1.85], ["O", -1.98, 0.32, 1.85], ["Zr", -0.02, -3.34, 0.22], ["Zr", 1.87, -1.48, -2.42], ["Zr", -1.87, -1.5, -2.4], ["Zr", 3.58, 0.28, 0.26], ["Zr", -3.59, 0.3, 0.26], ["Zr", -1.79, 2.08, -2.38], ["Zr", 1.77, 2.13, -2.36], ["Zr", -1.82, -1.46, 2.85]]}}}, "notes": {"on all the methods": ["Charges from +1 to −1 were calculated, in a supercell of 60 atoms whose images lie 9.6 Å apart. There, at one mean-value k-point, away from Γ, VASP relaxed 21 defect structures with PBEsol, and then, with r²SCAN, the best at each charge that the defect held. A relaxation stops, often at its first step in the second functional, once it is predicted to gain under 4 meV more in the first or 8 meV in the second (16 after its first step), and that gain is counted. One that runs out of steps may have up to 50 meV left. The size correction (after Kumagai and Oba) uses a static permittivity of 18 to 76 by axis. Of the structures in PBEsol, 8 began from random distortions, at charges of +1 and −1. Where PBEsol left other forms near the best there, the lowest few were relaxed in r²SCAN too. Last, two in PBEsol began from the best structure of a nearby charge. That stage found no clearly lower state that is counted. Since the first supercell's size can decide between close structures, one more of them, at a charge of −1, was relaxed in r²SCAN in a larger one too. No clearly lower state came of that.", "Only the nearest neighbours are listed, so longer bonds may be left out.", "Every value leaves out spin–orbit coupling, which in r²SCAN hardly changes the host's gap.", "The host was relaxed with its symmetry kept. On a coarser k-mesh that both codes took, VASP's gap with the supercell's PAW files differs from our DFT code's in HSE06 by +0.002 eV (+0.0%), and in DD-RSH-CAM by +0.007 eV (+0.1%).", "DD-RSH-CAM's share of exact exchange comes from the electronic permittivity in r²SCAN, and wasn't made self-consistent. Fitted to the screening in the random-phase approximation on r²SCAN's bands, its inverse range is 1.49 Å⁻¹.", "The search can still miss a lower structure. In 91 settled defects of a random sample, twelve further random starting structures at each charge that they held lowered the least energy at some Fermi level by over 0.1 eV in 11, in r²SCAN's first supercell. The median of those falls was 0.4 eV (17% of the gap), and the largest 1.9 eV. Counting unstable charges too, 27 of 424 states fell by over 0.1 eV. This record's values include no such further random structures.", "To scale any error here, 0.1 eV is 1.8% of this crystal's gap in HSE06. The tests and other runs of ours that the methods' notes cite mostly used earlier builds of the programs."], "on r²SCAN": ["Aligned by the mean electrostatic potential, HSE06's valence-band top lies 0.72 eV below r²SCAN's, and its conduction-band bottom 0.40 eV above r²SCAN's, whose gap is 4.59 eV with the supercell's settings. Unless it is said below, a deep level stays put while those edges move, so its depth changes by that edge's shift.", "With r²SCAN, VASP also relaxed the states that are stable or nearly so in a larger supercell, of 144 atoms whose images lie 12.7 Å apart, and corrected them likewise. That changed their energies by +0.26 eV at +1, +0.07 eV at 0 and −0.04 eV at −1. The results include those changes, while the structures are the first cell's. Any other charge takes the change of the nearest one that was repeated. Counting from the valence-band top, the first cell alone gave (+1/−1) at 3.54 eV. A still larger cell might move (+1/−1) and the formation energy by up to as much again, either way.", "The level (+1/−1) takes more than one electron at once (negative U), and there the charge 0 lies 0.81 eV higher.", "At a charge of +1, it has 4 O at 1.73 Å, where Zr had 8 O at 2.07 to 2.40 Å (of which 4 O are now 2.71 Å away). At a charge of −1, it has 5 O at 1.91 to 2.59 Å, where Zr had 8 O at 2.07 to 2.40 Å (of which 3 O are now 2.66 to 2.73 Å away), and lies 0.4 Å off the site.", "O₂ is taken as no richer than at 1000 K and 1 bar, and all else is at 0 K. With the Fermi level less than 2.19 eV above the valence-band top, or less than 1.11 eV below the conduction-band bottom, its energy is below zero, so it would form until it had pushed the Fermi level back.", "HSE06 often makes so wide a gap too narrow, by a few tenths of an eV or, in the widest, by over 2 eV, so levels may lie further from one edge or both than is given, and one just inside the true gap may be missed. The edges' error also passes into the formation energies of charged states, and of those with a shallow or localised carrier.", "The chemical potentials rest on energies at 0 K in r²SCAN, by our DFT code, of the elements, the host and any competing phases, each relaxed within its symmetry and searched for lower magnetic states in small cells. Those phases were picked from lists of known and predicted crystals by earlier calculations and learned potentials' estimates, so one may have been missed. Unmeasured cells that seem to be only the host with a little of the guest weren't counted.", "The potentials depend on a compound of which our lists have no measured structure. If it isn't really so stable, the defect would usually cost less."], "on HSE06": ["Our DFT code then relaxed the perfect cell and four of the defect's structures in HSE06, on the same lattice. The perfect cell's atoms moved by up to 0.02 Å, which gained 0.02 eV, and the defect's structures were given the same moves beforehand. The valence-band top and the gap of 5.71 eV are HSE06's by our DFT code for the crystal's own cell, whose atoms were relaxed likewise, but on a k-mesh and with its symmetry kept. That hardly changed the gap.", "At each structure's end our DFT code searched for a lower electronic state, with the net spin free. The atoms were held in that search, so it can miss a state that is lower only once they have moved. For the states that count it found none more than 0.03 eV lower.", "At a charge of −1 the defect was also relaxed from the structure and spin that it has in DD-RSH-CAM, which gave the state that counts, whose gain on relaxing is from there.", "With r²SCAN, VASP also relaxed the states that are stable or nearly so in a larger supercell, of 144 atoms whose images lie 12.7 Å apart, and corrected them likewise. That changed their energies by +0.26 eV at +1, +0.07 eV at 0 and −0.04 eV at −1. HSE06 wasn't run in that cell, and its energies at those charges are given the same changes. A still larger cell might move a level by up to as much again, either way. Any other charge takes the change of the nearest one that was repeated.", "As the Fermi level rises through the gap, the defect's charge goes from +1 to −1. (+1/−1) lies 3.40 eV above the valence-band top and 2.31 eV below the conduction-band bottom. It takes more than one electron at once (negative U), and there the charge 0 lies 1.11 eV higher.", "Counting from the valence-band top, the study from r²SCAN's energies, in the same gap, has (+1/−1) at 3.39 eV.", "At a charge of +1, it has 4 O at 1.71 Å, where Zr had 8 O at 2.07 to 2.41 Å (of which 4 O are now 2.74 Å away). At a charge of −1, it has 3 O at 1.81 to 1.88 Å, where Zr had 8 O at 2.07 to 2.41 Å (of which 5 O are now 2.49 to 2.85 Å away), and lies 0.5 Å off the site.", "The defect's own relaxation in HSE06 gained 0.02 eV at +1, 0.01 eV at 0 and 0.04 eV at −1.", "HSE06 often makes so wide a gap too narrow, by a few tenths of an eV or, in the widest, by over 2 eV, so levels may lie further from one edge or both than is given, and one just inside the true gap may be missed."], "on DD-RSH-CAM": ["Our DFT code then relaxed the perfect cell and four of the defect's structures in DD-RSH-CAM, on the same lattice. The perfect cell's atoms moved by up to 0.03 Å, which gained 0.08 eV, and the defect's structures were given the same moves beforehand. The valence-band top and the gap of 6.64 eV are DD-RSH-CAM's by our DFT code for the crystal's own cell, whose atoms were relaxed likewise, but on a k-mesh and with its symmetry kept. That widened the gap by 0.03 eV. DD-RSH-CAM's share of exact exchange falls from 100% at short range to 20% at long range, which is the inverse of the crystal's electronic permittivity, and is half way between at 0.3 Å. Where a band edge is made of d levels whose shell isn't full, DD-RSH-CAM's gap can be far too wide: by 1 to 3 eV in the monoxides from MnO to NiO (Liu et al., 2020, J. Phys.: Condens. Matter 32, 015502). In our tests it is 0.7 eV too wide in TiO₂, whose shell is empty, and in LiCoO₂, whose cobalt has no moment, it is 6.5 eV where HSE06 gives 4.2.", "At each structure's end our DFT code searched for a lower electronic state, with the net spin free. The atoms were held in that search, so it can miss a state that is lower only once they have moved. For the states that count it found none more than 0.03 eV lower.", "At a charge of −1 the defect was also relaxed from the structure and spin that it has in HSE06, which gave no clearly lower state that it holds tightly.", "With r²SCAN, VASP also relaxed the states that are stable or nearly so in a larger supercell, of 144 atoms whose images lie 12.7 Å apart, and corrected them likewise. That changed their energies by +0.26 eV at +1, +0.07 eV at 0 and −0.04 eV at −1. DD-RSH-CAM wasn't run in that cell, and its energies at those charges are given the same changes. A still larger cell might move a level by up to as much again, either way. Any other charge takes the change of the nearest one that was repeated.", "As the Fermi level rises through the gap, the defect's charge goes from +1 to −1. (+1/−1) lies 4.03 eV above the valence-band top and 2.61 eV below the conduction-band bottom. It takes more than one electron at once (negative U), and there the charge 0 lies 1.33 eV higher.", "Counting from the valence-band top, the study from r²SCAN's energies, in HSE06's gap of 5.7 eV, has (+1/−1) at 3.39 eV. That puts (+1/−1) 2.32 eV below HSE06's conduction-band bottom.", "At a charge of +1, it has 4 O at 1.70 Å, where Zr had 8 O at 2.06 to 2.42 Å (of which 4 O are now 2.75 Å away). At a charge of −1, it has 3 O at 1.78 to 1.86 Å, where Zr had 8 O at 2.06 to 2.42 Å (of which 5 O are now 2.52 to 2.90 Å away), and lies 0.5 Å off the site.", "The defect's own relaxation in DD-RSH-CAM gained 0.04 eV at +1, 0.02 eV at 0 and 0.40 eV at −1."]}, "run_times": ["HSE06 single point, with a search for lower states, in our DFT code (60 atoms): 186 s on 8 vCPUs (AMD EPYC).", "HSE06 relaxation, with a search for lower states, in our DFT code, 4 runs (60 atoms): 112 to 1,084 s each on 8 vCPUs (AMD EPYC, Intel Xeon).", "HSE06 band edges of the host in our DFT code (6 atoms): 7 s on 16 vCPUs (AMD EPYC).", "HSE06 relaxation of the host's own cell in our DFT code (6 atoms): 18 s on 8 vCPUs (AMD EPYC).", "HSE06 band edges of the host in our DFT code (6 atoms): 16 s on 8 vCPUs (AMD EPYC).", "DD-RSH-CAM single point, with a search for lower states, in our DFT code (60 atoms): 276 s on 8 vCPUs (AMD EPYC).", "DD-RSH-CAM relaxation, with a search for lower states, in our DFT code, 4 runs (60 atoms): 160 to 1,654 s each on 8 vCPUs (AMD EPYC, Intel Xeon).", "DD-RSH-CAM band edges of the host in our DFT code (6 atoms): 8 s on 16 vCPUs (AMD EPYC).", "DD-RSH-CAM relaxation of the host's own cell in our DFT code (6 atoms): 31 s on 8 vCPUs (Intel Xeon).", "DD-RSH-CAM band edges of the host in our DFT code (6 atoms): 13 s on 8 vCPUs (AMD EPYC).", "DD-RSH-CAM relaxation, with a search for lower states, in our DFT code, 2 runs (60 atoms): 16 to 30 s each on one H200.", "HSE06 relaxation, with a search for lower states, in our DFT code (60 atoms): 13 s on one H200.", "HSE06 single point of a reference in our DFT code, 2 runs (2 atoms): 41 to 57 s each on 8 vCPUs (AMD EPYC).", "r²SCAN single point, with a search for lower states, in our DFT code, 3 runs (60 atoms): 23 to 42 s each on 8 vCPUs (AMD EPYC, Intel Xeon).", "r²SCAN single point of a reference in our DFT code, 2 runs (2 atoms): 6 to 8 s each on 8 vCPUs (AMD EPYC)."]}